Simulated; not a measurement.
{"formula": "BaPbSi2O6", "space_group": "Cmcm", "property": "vacancy", "of": {"defect": "Pb vacancy", "charge": 0}, "method": {"name": "r²SCAN supercell, relaxed in a fixed cell", "program": "dft", "known_error": "In 25 pure metals the vacancy's energy was 0.3 eV from the measured one on average and up to 1.1 eV off, and five vacancies other than O's in compounds with a gap were 0.2 to 1.1 eV too low; no alloy or metallic compound was checked, and of magnetic compounds only two oxides, whose O vacancies were 0.3 and 0.9 eV too high."}, "notes": ["It is in a supercell of 80 atoms that repeats every 11.0 Å.", "In the compound the chemical potential of Pb is at most its element's, and wherever it is lower, the vacancy costs less by as much.", "Only the neutral defect was calculated, though in a crystal with a gap a charged one may cost less.", "The values leave out spin–orbit coupling.", "The remaining notes are on the crystal's structure and ground state.", "The gap in r²SCAN is typically 20 to 30% too narrow, by our tests.", "With spin–orbit coupling a gap in r²SCAN is usually too narrow, so it needn't be nearer the real one than the gap without."], "caution": "Some of these results are doubtful; see the notes after them.", "values": {"formation_energy_with_its_atom_put_in_its_element_eV": 6.49, "the_same_with_no_atom_moved_eV": 7.1, "element_as": "fcc Pb (space group Fm-3m)", "change_of_net_moment_muB": 2.0}, "structure": {"cell": {"a": 5.527, "b": 15.481, "c": 7.326}, "sites": [["Ba", "4c", 0, 0.281, 0.25], ["Pb", "4c", 0, 0.5743, 0.25], ["Si", "8f", 0, 0.1043, 0.5298], ["O", "4a", 0, 0, 0], ["O", "4c", 0, 0.876, 0.25], ["O", "16h", 0.2422, 0.1476, 0.0504]], "relaxed_in": "r²SCAN", "starting_structure": "a measured one from the Crystallography Open Database"}, "ground_state": {"method": "r²SCAN", "program": "dft", "energy_above_hull_meV_per_atom": 0, "magnetic_order": "none"}, "notes_on_the_results": {"notes": ["Relaxing moves the nearest atoms: 4 O by 0.46 Å outwards on average. The distances that shorten by 0.4 Å or more, to under 3.6 Å, are 4 O–Pb from 4.13 to 3.53 Å, 1 O–O from 3.66 to 2.98 Å and 1 O–O from 3.66 to 3.12 Å. Further out, 4 O move by 0.6 to 0.7 Å.", "The crystal's gap in r²SCAN is 4.41 eV, and the vacancy leaves 1.0 empty states in it, about 0.6 eV above the valence band, and 1.0 empty states about 0.2 eV above the valence band. Its filled levels lie up to about 0.1 eV above the valence band.", "Many real oxides, nitrides and halides trap a hole on one or two anions beside a cation's vacancy, and a functional without exact exchange tends to spread it. So such a vacancy's empty levels may lie much deeper in the gap, and nothing here shows that it is a shallow acceptor.", "One Ba lies 7.2 Å away, about as far as the supercell reaches, yet its bond to one O, which is 6.1 Å from the defect, goes from 2.87 to 3.04 Å. So the distortion may be that of the defect and its copies together, and a lone one's may differ. A learned potential (PET-OMat) gave DFT its first guess, and found no other low minimum by pushing the atoms around this vacancy. Two further starting structures for DFT had a new bond between two of the vacancy's anions. One of those gave the lowest form, though those anions moved apart again. Also relaxed: the same site from a starting structure with bonded anions, 0.06 eV higher (its largest move is O's 0.80 Å and its shortest new contact is O–O at 1.48 Å); the same site from its first guess, 0.08 eV higher (its largest move is O's 0.67 Å)."]}, "run_times": {"this_property": ["The learned potential PET-OMat, relaxations of a supercell with a vacancy (79 atoms, 1 defect position): 5.1 min on 16 vCPUs (AMD EPYC).", "r²SCAN relaxation in a fixed cell, 6 runs (9 k-points): from 45 s (79 atoms, 15 steps) to 4.8 min (79 atoms, spin-polarised, 12 steps) on 16 vCPUs, summing to 14 min.", "r²SCAN single point, 14 runs: from 25 s (79 atoms, 9 k-points, spin-polarised) to 1.9 min (79 atoms, 12 k-points, spin-polarised) on 16 vCPUs, summing to 13 min.", "r²SCAN single point, 2 runs (20 atoms): 24 s (36 k-points) and 28 s (48 k-points) on 4 vCPUs (Intel Xeon).", "Together these used 8.7 vCPU-hours.", "Its runs, timed or not, include those on the perfect crystal, but not any shared ones behind its element's energy."]}}